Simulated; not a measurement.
{"material": "amorphous Zr₀.₈Si₀.₂O₂ on InP", "family": "amorphous insulators on silicon, germanium and other cubic channels", "design": {"channel": "InP", "host": "Zr", "guest": "Si", "share": 0.2, "nitrogen": 0}, "what": "one periodic stack of amorphous Zr₀.₈Si₀.₂O₂ and InP(001), with two interfaces", "formula": "In48Zr36O102P40Si9", "method": "A stack is periodic, with two abrupt interfaces on InP(001), and has no native oxide, interlayer, hydrogen or fixed charge. Both of the channel's faces end in In. The insulator has just enough extra anions to take the electrons of the faces' cut bonds. The insulator was melted and quenched between the faces by the learned potential PET-MAD, with every mass set to 25 u, under restraints that keep the channel whole, its back bonds free of anions, the anions apart and the film unpolarised. Then r²SCAN relaxed it for up to about eight steps at one k-point, with the channel's inner planes held, and lined up the two sides by the potentials at their atoms. The insulator's edges are medians over 6 cells of the glass alone, which PET-MAD quenched and r²SCAN relaxed. They are from PBE0 with 1/ε∞ of exact exchange, in one snapshot of PET-MAD's zero-point and 300 K vibrations. The channel's edges are HSE06's at r²SCAN's lattice, with the valence edge raised as spin–orbit coupling raises r²SCAN's. The code is our DFT code, but for the channel's lattice and spin–orbit shift and the glass's ε∞, which are VASP's.", "check_against_measurements": {"summary": "This method failed its check, against internal photoemission from one group on 12 channels and photoemission from seven groups on silicon. Between channels, a change in the insulator's conduction edge over the channel's valence edge was 0.68 eV off (root mean square), where 0.5 was allowed and predicting no change gives 0.70. A change of insulator was 0.69 eV off for electrons, against 0.64, and 0.87 for holes, against 0.92. Without silica, both were about twice as far off as predicting no change. Against internal photoemission, the conduction edges of insulators other than silica lay 0.5 eV too low on silicon, on average, and 0.5 eV too high on germanium. Barriers for holes were 0.7 eV too high on average, and Al₂O₃'s and HfO₂'s on silicon 0.9 to 2.3 eV too high. Nine of the alloy channels weren't compared, SiGe among them. The channel's gap, which the barrier for electrons subtracts, is unchecked, as are the density, the permittivity and the bonds.", "properties": {}}, "caveats": ["The potential feels no long-range field, and it sets where the ions near the interface end up, and so the interface's dipole. Melting eight pairs again in r²SCAN moved their mean barriers by up to 0.7 eV, and the standard errors leave that out.", "A stack has a gap if r²SCAN gives it over 0.3 eV at its one k-point. The others are averaged in, and the mean is unsound if they are the majority.", "By our own rule, a cell is partly crystallised if its cations' strongest Bragg peak is over half a perfect crystal's. Glassy ones have 0.15 to 0.4 of it, and some lie between.", "The hybrid's gaps of these glasses can miss those of real films by about 2 eV either way. Silica's is 9.9 eV against a measured 8.9 (Afanas'ev and Stesmans, 2000)."], "this_stack": {"electron_barrier_ev": 2.505, "hole_barrier_ev": 2.266, "r2scan_gap_at_one_k_point_ev": 1.853}, "mean_of_all_stacks": {"electron_barrier_ev": 2.471, "hole_barrier_ev": 2.301, "percent_with_a_gap": 100.0}, "partly_crystallised": false, "strongest_bragg_peak_of_the_cations": 0.221, "mean_atom_of_the_channel_faces": {"bonds_to_insulator_anions": 2.375, "bonds_to_insulator_cations": 0.062, "bonds_along_the_face": 0.0, "share_with_under_four_bonds": 0.0}, "largest_force_left_ev_angstrom": 0.098, "quench_ps": 13.8, "structure_from_learned_potential": {"lattice_angstrom": [[11.81, 0.0, 0.0], [0.0, 11.81, 0.0], [0.0, 0.0, 31.784]], "sites_fractional": [["In", 0.0339, 0.0426, 0.4701], ["In", 0.2524, 0.2668, 0.454], ["In", 0.0141, 0.5265, 0.4495], ["In", 0.2596, 0.746, 0.4675], ["In", 0.5201, 0.0251, 0.4718], ["In", 0.7514, 0.2322, 0.4594], ["In", 0.4956, 0.4981, 0.4649], ["In", 0.7292, 0.7346, 0.4753], ["P", 0.1255, 0.385, 0.4083], ["P", 0.3819, 0.125, 0.42], ["P", 0.1324, 0.8867, 0.4248], ["P", 0.3806, 0.6286, 0.4167], ["P", 0.6309, 0.3771, 0.4209], ["P", 0.8876, 0.1198, 0.4168], ["P", 0.6347, 0.8844, 0.4252], ["P", 0.8601, 0.6405, 0.4186], ["In", 0.9999, 0.2506, 0.3691], ["In", 0.2533, 0.9999, 0.3729], ["In", 0.0039, 0.7623, 0.3747], ["In", 0.2598, 0.511, 0.3689], ["In", 0.5028, 0.2532, 0.3724], ["In", 0.752, 0.9979, 0.3725], ["In", 0.5076, 0.7591, 0.3747], ["In", 0.7505, 0.5027, 0.3716], ["P", 0.125, 0.125, 0.3251], ["P", 0.375, 0.375, 0.3251], ["P", 0.125, 0.625, 0.3251], ["P", 0.375, 0.875, 0.3251], ["P", 0.625, 0.125, 0.3251], ["P", 0.875, 0.375, 0.3251], ["P", 0.625, 0.625, 0.3251], ["P", 0.875, 0.875, 0.3251], ["In", 0.0, 0.0, 0.2787], ["In", 0.25, 0.25, 0.2787], ["In", 0.0, 0.5, 0.2787], ["In", 0.25, 0.75, 0.2787], ["In", 0.5, 0.0, 0.2787], ["In", 0.75, 0.25, 0.2787], ["In", 0.5, 0.5, 0.2787], ["In", 0.75, 0.75, 0.2787], ["P", 0.125, 0.375, 0.2322], ["P", 0.375, 0.125, 0.2322], ["P", 0.125, 0.875, 0.2322], ["P", 0.375, 0.625, 0.2322], ["P", 0.625, 0.375, 0.2322], ["P", 0.875, 0.125, 0.2322], ["P", 0.625, 0.875, 0.2322], ["P", 0.875, 0.625, 0.2322], ["In", 0.0, 0.25, 0.1858], ["In", 0.25, 0.0, 0.1858], ["In", 0.0, 0.75, 0.1858], ["In", 0.25, 0.5, 0.1858], ["In", 0.5, 0.25, 0.1858], ["In", 0.75, 0.0, 0.1858], ["In", 0.5, 0.75, 0.1858], ["In", 0.75, 0.5, 0.1858], ["P", 0.125, 0.125, 0.1393], ["P", 0.375, 0.375, 0.1393], ["P", 0.125, 0.625, 0.1393], ["P", 0.375, 0.875, 0.1393], ["P", 0.625, 0.125, 0.1393], ["P", 0.875, 0.375, 0.1393], ["P", 0.625, 0.625, 0.1393], ["P", 0.875, 0.875, 0.1393], ["In", 0.0019, 0.0002, 0.0925], ["In", 0.2433, 0.2554, 0.0892], ["In", 0.9996, 0.5036, 0.0901], ["In", 0.246, 0.7505, 0.0922], ["In", 0.4957, 0.0029, 0.0927], ["In", 0.7484, 0.2553, 0.0931], ["In", 0.4901, 0.5098, 0.0965], ["In", 0.739, 0.7609, 0.0915], ["P", 0.135, 0.3955, 0.0391], ["P", 0.3711, 0.1211, 0.0435], ["P", 0.1184, 0.8706, 0.0439], ["P", 0.385, 0.6391, 0.0477], ["P", 0.6248, 0.3976, 0.0544], ["P", 0.8817, 0.1334, 0.0478], ["P", 0.6103, 0.8835, 0.0415], ["P", 0.8699, 0.639, 0.0456], ["In", 0.9896, 0.2754, 0.0013], ["In", 0.2615, 0.9751, 0.9972], ["In", 0.9567, 0.7937, 0.9983], ["In", 0.2867, 0.5243, 0.9913], ["In", 0.4983, 0.2711, 0.0122], ["In", 0.7384, 0.0267, 0.0043], ["In", 0.5036, 0.7398, 0.9879], ["In", 0.7283, 0.5376, 0.9996], ["O", 0.7881, 0.27, 0.9209], ["O", 0.1729, 0.4172, 0.6495], ["Zr", 0.5138, 0.0855, 0.798], ["Zr", 0.8513, 0.9874, 0.6392], ["Zr", 0.8177, 0.6588, 0.7216], ["O", 0.9909, 0.0985, 0.6526], ["O", 0.2055, 0.6323, 0.872], ["Si", 0.419, 0.1401, 0.6662], ["O", 0.4113, 0.7168, 0.8654], ["Zr", 0.7091, 0.2077, 0.5594], ["O", 0.7331, 0.6142, 0.616], ["O", 0.9767, 0.4776, 0.9082], ["O", 0.3363, 0.233, 0.5522], ["Zr", 0.0514, 0.2579, 0.6439], ["O", 0.2171, 0.1268, 0.9043], ["O", 0.0041, 0.7065, 0.8537], ["O", 0.7841, 0.2692, 0.7105], ["O", 0.5749, 0.4344, 0.7508], ["Zr", 0.2318, 0.3147, 0.8224], ["O", 0.3568, 0.3824, 0.4818], ["Si", 0.0896, 0.1134, 0.7818], ["O", 0.6607, 0.1992, 0.9846], ["Zr", 0.7652, 0.7951, 0.9221], ["O", 0.4253, 0.4225, 0.6052], ["Si", 0.5597, 0.957, 0.8769], ["Zr", 0.5113, 0.5821, 0.7283], ["O", 0.4934, 0.8432, 0.662], ["O", 0.0263, 0.2415, 0.9366], ["O", 0.7406, 0.8417, 0.6282], ["O", 0.4586, 0.9534, 0.7636], ["O", 0.2918, 0.8787, 0.8131], ["O", 0.5491, 0.5173, 0.872], ["O", 0.9754, 0.8985, 0.8053], ["O", 0.084, 0.3082, 0.8542], ["O", 0.3559, 0.1401, 0.825], ["O", 0.6062, 0.0818, 0.8595], ["O", 0.5566, 0.2812, 0.9044], ["Zr", 0.1103, 0.6031, 0.5438], ["O", 0.2307, 0.8478, 0.6991], ["Si", 0.5146, 0.3373, 0.7785], ["O", 0.4309, 0.0405, 0.5359], ["O", 0.9361, 0.3847, 0.6627], ["O", 0.5508, 0.19, 0.5764], ["Zr", 0.6764, 0.1419, 0.7175], ["O", 0.4144, 0.6096, 0.9473], ["O", 0.5343, 0.6195, 0.8001], ["Zr", 0.9387, 0.0285, 0.8497], ["O", 0.1055, 0.2086, 0.4867], ["O", 0.55, 0.1095, 0.6773], ["Zr", 0.1003, 0.7749, 0.6655], ["O", 0.4808, 0.5034, 0.5313], ["O", 0.6704, 0.6887, 0.9635], ["O", 0.0311, 0.7567, 0.5455], ["O", 0.9667, 0.568, 0.5883], ["Zr", 0.3054, 0.7358, 0.9168], ["O", 0.9495, 0.1074, 0.7826], ["O", 0.2376, 0.9239, 0.5435], ["O", 0.129, 0.6139, 0.6962], ["O", 0.4453, 0.8367, 0.568], ["O", 0.9974, 0.468, 0.5111], ["Zr", 0.3954, 0.8866, 0.7077], ["O", 0.5973, 0.2937, 0.8163], ["O", 0.6577, 0.6793, 0.7027], ["O", 0.6303, 0.9005, 0.9148], ["O", 0.6487, 0.1356, 0.4993], ["O", 0.3952, 0.3805, 0.9751], ["Si", 0.425, 0.1448, 0.5716], ["O", 0.5717, 0.6651, 0.4886], ["O", 0.8254, 0.4927, 0.719], ["Si", 0.0992, 0.1205, 0.9305], ["O", 0.5035, 0.2164, 0.7532], ["O", 0.1235, 0.6335, 0.4796], ["Zr", 0.927, 0.9582, 0.744], ["Zr", 0.3517, 0.4282, 0.6624], ["O", 0.8534, 0.177, 0.8557], ["Zr", 0.9399, 0.3266, 0.8839], ["Zr", 0.4431, 0.7939, 0.8033], ["Zr", 0.613, 0.4808, 0.6095], ["O", 0.0036, 0.0151, 0.5315], ["O", 0.8277, 0.8993, 0.9707], ["O", 0.1528, 0.9208, 0.6281], ["Si", 0.3708, 0.9128, 0.5371], ["O", 0.1603, 0.2274, 0.7755], ["O", 0.8442, 0.8098, 0.7539], ["Zr", 0.613, 0.7394, 0.6414], ["O", 0.9343, 0.6734, 0.6705], ["Zr", 0.2761, 0.017, 0.861], ["Zr", 0.6855, 0.2427, 0.8659], ["Zr", 0.2009, 0.5797, 0.7536], ["Zr", 0.0441, 0.537, 0.6455], ["O", 0.7799, 0.407, 0.8534], ["Zr", 0.4645, 0.6819, 0.5394], ["O", 0.7975, 0.02, 0.7006], ["O", 0.7042, 0.4071, 0.6547], ["O", 0.3983, 0.8676, 0.489], ["O", 0.3552, 0.8427, 0.9666], ["O", 0.8335, 0.8899, 0.867], ["Zr", 0.0504, 0.623, 0.9086], ["O", 0.2053, 0.8559, 0.8875], ["O", 0.1188, 0.0589, 0.8279], ["O", 0.6874, 0.3709, 0.5701], ["O", 0.1383, 0.6679, 0.6169], ["O", 0.398, 0.2746, 0.6751], ["O", 0.5654, 0.8873, 0.8322], ["Zr", 0.8698, 0.7643, 0.8218], ["O", 0.4407, 0.7419, 0.7402], ["O", 0.3859, 0.1038, 0.6177], ["Si", 0.7291, 0.3098, 0.9641], ["O", 0.3454, 0.5195, 0.7199], ["O", 0.3996, 0.3912, 0.7991], ["Zr", 0.3463, 0.4009, 0.5471], ["O", 0.3381, 0.0506, 0.6925], ["O", 0.7914, 0.6255, 0.7894], ["O", 0.0127, 0.038, 0.9049], ["O", 0.5067, 0.5354, 0.6668], ["O", 0.4262, 0.9719, 0.887], ["O", 0.1277, 0.0784, 0.9776], ["O", 0.8321, 0.3651, 0.9922], ["O", 0.1827, 0.4543, 0.7936], ["O", 0.3428, 0.4232, 0.8787], ["Zr", 0.0801, 0.9045, 0.5673], ["O", 0.0954, 0.699, 0.776], ["O", 0.179, 0.6362, 0.953], ["Zr", 0.1697, 0.7572, 0.8281], ["O", 0.19, 0.4512, 0.5545], ["O", 0.0384, 0.2673, 0.5836], ["Zr", 0.1557, 0.0265, 0.6784], ["O", 0.1063, 0.0282, 0.7416], ["O", 0.9457, 0.8643, 0.6091], ["O", 0.2942, 0.6675, 0.5293], ["O", 0.3051, 0.658, 0.7974], ["O", 0.9317, 0.7204, 0.9387], ["Zr", 0.6933, 0.5491, 0.8362], ["Si", 0.8075, 0.3884, 0.6868], ["O", 0.7577, 0.6788, 0.8693], ["O", 0.1861, 0.1866, 0.6654], ["O", 0.7841, 0.1032, 0.6017], ["O", 0.6458, 0.422, 0.9575], ["Zr", 0.8593, 0.7132, 0.5893], ["O", 0.7903, 0.7379, 0.535], ["O", 0.8485, 0.2548, 0.5159], ["Zr", 0.0087, 0.3059, 0.5259], ["Zr", 0.4792, 0.4196, 0.92], ["Zr", 0.3956, 0.5504, 0.8401], ["O", 0.5349, 0.6455, 0.5947], ["O", 0.9975, 0.9015, 0.691], ["O", 0.6725, 0.0777, 0.7732]]}, "structure_after_r2scan": {"lattice_angstrom": [[11.81, 0.0, 0.0], [0.0, 11.81, 0.0], [0.0, 0.0, 31.784]], "sites_fractional": [["In", 0.0307, 0.0269, 0.4687], ["In", 0.2475, 0.2578, 0.4544], ["In", 0.0134, 0.5148, 0.4509], ["In", 0.2586, 0.7351, 0.4681], ["In", 0.5117, 0.0131, 0.4704], ["In", 0.7431, 0.2189, 0.4594], ["In", 0.4905, 0.4862, 0.4659], ["In", 0.7239, 0.7255, 0.4757], ["P", 0.1237, 0.3771, 0.4081], ["P", 0.3797, 0.1205, 0.4194], ["P", 0.1322, 0.876, 0.4241], ["P", 0.3798, 0.6201, 0.417], ["P", 0.6292, 0.3705, 0.4215], ["P", 0.8846, 0.1124, 0.4167], ["P", 0.6327, 0.8768, 0.4248], ["P", 0.8599, 0.6326, 0.4202], ["In", 0.995, 0.2455, 0.3691], ["In", 0.25, 0.9963, 0.3728], ["In", 0.0003, 0.7563, 0.3748], ["In", 0.2562, 0.5068, 0.369], ["In", 0.5004, 0.2506, 0.3723], ["In", 0.7482, 0.9935, 0.3723], ["In", 0.5045, 0.7542, 0.3749], ["In", 0.7483, 0.4992, 0.372], ["P", 0.125, 0.125, 0.3251], ["P", 0.375, 0.375, 0.3251], ["P", 0.125, 0.625, 0.3251], ["P", 0.375, 0.875, 0.3251], ["P", 0.625, 0.125, 0.3251], ["P", 0.875, 0.375, 0.3251], ["P", 0.625, 0.625, 0.3251], ["P", 0.875, 0.875, 0.3251], ["In", 0.0, 0.0, 0.2787], ["In", 0.25, 0.25, 0.2787], ["In", 0.0, 0.5, 0.2787], ["In", 0.25, 0.75, 0.2787], ["In", 0.5, 0.0, 0.2787], ["In", 0.75, 0.25, 0.2787], ["In", 0.5, 0.5, 0.2787], ["In", 0.75, 0.75, 0.2787], ["P", 0.125, 0.375, 0.2322], ["P", 0.375, 0.125, 0.2322], ["P", 0.125, 0.875, 0.2322], ["P", 0.375, 0.625, 0.2322], ["P", 0.625, 0.375, 0.2322], ["P", 0.875, 0.125, 0.2322], ["P", 0.625, 0.875, 0.2322], ["P", 0.875, 0.625, 0.2322], ["In", 0.0, 0.25, 0.1858], ["In", 0.25, 0.0, 0.1858], ["In", 0.0, 0.75, 0.1858], ["In", 0.25, 0.5, 0.1858], ["In", 0.5, 0.25, 0.1858], ["In", 0.75, 0.0, 0.1858], ["In", 0.5, 0.75, 0.1858], ["In", 0.75, 0.5, 0.1858], ["P", 0.125, 0.125, 0.1393], ["P", 0.375, 0.375, 0.1393], ["P", 0.125, 0.625, 0.1393], ["P", 0.375, 0.875, 0.1393], ["P", 0.625, 0.125, 0.1393], ["P", 0.875, 0.375, 0.1393], ["P", 0.625, 0.625, 0.1393], ["P", 0.875, 0.875, 0.1393], ["In", 0.006, 0.9956, 0.0922], ["In", 0.2464, 0.2509, 0.0893], ["In", 0.0032, 0.4998, 0.0902], ["In", 0.2491, 0.7469, 0.0924], ["In", 0.4995, 0.9983, 0.0926], ["In", 0.7537, 0.2497, 0.0931], ["In", 0.4937, 0.506, 0.0967], ["In", 0.7429, 0.7562, 0.0914], ["P", 0.1367, 0.3878, 0.0387], ["P", 0.3713, 0.113, 0.0436], ["P", 0.1202, 0.8632, 0.0437], ["P", 0.3863, 0.6329, 0.048], ["P", 0.6279, 0.391, 0.055], ["P", 0.8845, 0.1257, 0.0468], ["P", 0.6128, 0.8759, 0.0414], ["P", 0.8728, 0.6317, 0.0458], ["In", 0.9942, 0.2647, 0.9999], ["In", 0.2666, 0.9627, 0.9969], ["In", 0.9583, 0.7848, 0.9979], ["In", 0.2891, 0.5125, 0.9929], ["In", 0.503, 0.2599, 0.0138], ["In", 0.7426, 0.0149, 0.0036], ["In", 0.5065, 0.729, 0.9888], ["In", 0.7322, 0.5256, 0.0005], ["O", 0.7869, 0.2511, 0.9207], ["O", 0.1718, 0.3937, 0.6513], ["Zr", 0.5205, 0.0383, 0.7972], ["Zr", 0.8492, 0.9656, 0.6392], ["Zr", 0.8178, 0.6341, 0.7216], ["O", 0.9886, 0.0791, 0.6524], ["O", 0.2036, 0.6134, 0.875], ["Si", 0.4156, 0.1151, 0.6688], ["O", 0.4109, 0.6984, 0.8656], ["Zr", 0.7033, 0.1848, 0.5594], ["O", 0.7323, 0.5918, 0.6156], ["O", 0.9871, 0.4548, 0.9129], ["O", 0.3295, 0.2192, 0.5565], ["Zr", 0.0523, 0.2368, 0.6439], ["O", 0.2154, 0.1084, 0.9015], ["O", 0.0045, 0.6846, 0.8548], ["O", 0.7883, 0.2458, 0.7106], ["O", 0.5606, 0.4091, 0.7456], ["Zr", 0.2208, 0.3027, 0.8148], ["O", 0.3501, 0.372, 0.4841], ["Si", 0.0879, 0.0844, 0.7813], ["O", 0.6624, 0.1888, 0.9855], ["Zr", 0.7657, 0.7766, 0.9215], ["O", 0.4314, 0.3952, 0.6066], ["Si", 0.5531, 0.9457, 0.8801], ["Zr", 0.5083, 0.5599, 0.7266], ["O", 0.4886, 0.814, 0.6609], ["O", 0.029, 0.2228, 0.9358], ["O", 0.7405, 0.8204, 0.629], ["O", 0.4675, 0.9115, 0.76], ["O", 0.2913, 0.8521, 0.8125], ["O", 0.5564, 0.5103, 0.8744], ["O", 0.9682, 0.8776, 0.8054], ["O", 0.0845, 0.2954, 0.851], ["O", 0.3684, 0.0901, 0.8213], ["O", 0.6043, 0.0678, 0.8602], ["O", 0.5601, 0.2716, 0.9032], ["Zr", 0.112, 0.586, 0.5446], ["O", 0.2214, 0.8264, 0.696], ["Si", 0.5222, 0.3233, 0.7822], ["O", 0.4156, 0.0288, 0.5363], ["O", 0.9367, 0.3653, 0.6627], ["O", 0.5462, 0.1669, 0.5773], ["Zr", 0.6784, 0.121, 0.7196], ["O", 0.4184, 0.5966, 0.9485], ["O", 0.5336, 0.5989, 0.7982], ["Zr", 0.9353, 0.0082, 0.8498], ["O", 0.1026, 0.1906, 0.4863], ["O", 0.5457, 0.086, 0.6821], ["Zr", 0.0905, 0.7567, 0.6621], ["O", 0.4848, 0.4855, 0.5328], ["O", 0.6716, 0.6743, 0.9647], ["O", 0.0216, 0.7358, 0.5448], ["O", 0.9647, 0.5451, 0.5872], ["Zr", 0.3071, 0.7172, 0.918], ["O", 0.9481, 0.0846, 0.7827], ["O", 0.231, 0.8928, 0.5395], ["O", 0.1294, 0.5987, 0.6932], ["O", 0.445, 0.8235, 0.5643], ["O", 0.0124, 0.443, 0.5114], ["Zr", 0.3883, 0.8567, 0.7054], ["O", 0.6207, 0.3342, 0.8187], ["O", 0.657, 0.6571, 0.7035], ["O", 0.6294, 0.8834, 0.9151], ["O", 0.6405, 0.1203, 0.4987], ["O", 0.402, 0.3713, 0.9774], ["Si", 0.4181, 0.1272, 0.5737], ["O", 0.5674, 0.6539, 0.4884], ["O", 0.8216, 0.4682, 0.7194], ["Si", 0.1004, 0.1013, 0.9291], ["O", 0.529, 0.1944, 0.764], ["O", 0.1246, 0.6207, 0.4806], ["Zr", 0.92, 0.9355, 0.7438], ["Zr", 0.3507, 0.4017, 0.663], ["O", 0.8528, 0.1588, 0.8558], ["Zr", 0.9433, 0.3105, 0.8841], ["Zr", 0.4383, 0.7658, 0.8018], ["Zr", 0.6116, 0.4577, 0.6095], ["O", 0.9985, 0.9974, 0.5303], ["O", 0.8281, 0.8859, 0.9699], ["O", 0.148, 0.9048, 0.6256], ["Si", 0.3658, 0.8982, 0.5344], ["O", 0.161, 0.1969, 0.7729], ["O", 0.8416, 0.7846, 0.7539], ["Zr", 0.6153, 0.7158, 0.6419], ["O", 0.9315, 0.6474, 0.6694], ["Zr", 0.2774, 0.9924, 0.8609], ["Zr", 0.6871, 0.2297, 0.8658], ["Zr", 0.203, 0.5684, 0.7497], ["Zr", 0.0454, 0.5148, 0.6436], ["O", 0.799, 0.3923, 0.8576], ["Zr", 0.466, 0.6648, 0.5404], ["O", 0.7953, 0.9996, 0.6998], ["O", 0.7053, 0.3815, 0.654], ["O", 0.3944, 0.8658, 0.4851], ["O", 0.3552, 0.8262, 0.9675], ["O", 0.8321, 0.869, 0.8675], ["Zr", 0.0514, 0.6045, 0.911], ["O", 0.207, 0.8359, 0.8874], ["O", 0.1176, 0.0334, 0.8276], ["O", 0.6832, 0.3478, 0.5695], ["O", 0.1333, 0.6505, 0.6141], ["O", 0.395, 0.2489, 0.6788], ["O", 0.5475, 0.8786, 0.8341], ["Zr", 0.8699, 0.7403, 0.8223], ["O", 0.4158, 0.709, 0.7384], ["O", 0.3848, 0.0815, 0.62], ["Si", 0.7322, 0.2965, 0.9639], ["O", 0.343, 0.4933, 0.7186], ["O", 0.4001, 0.3638, 0.8027], ["Zr", 0.348, 0.3861, 0.5494], ["O", 0.3342, 0.0244, 0.6942], ["O", 0.7947, 0.599, 0.7902], ["O", 0.011, 0.019, 0.9048], ["O", 0.5067, 0.513, 0.666], ["O", 0.423, 0.9599, 0.8943], ["O", 0.132, 0.0615, 0.9761], ["O", 0.8366, 0.3523, 0.9911], ["O", 0.171, 0.4327, 0.7836], ["O", 0.3513, 0.4186, 0.8834], ["Zr", 0.0744, 0.8842, 0.5652], ["O", 0.0962, 0.6805, 0.7758], ["O", 0.1797, 0.6247, 0.9553], ["Zr", 0.1694, 0.7321, 0.8292], ["O", 0.2018, 0.4506, 0.5639], ["O", 0.0384, 0.2507, 0.5834], ["Zr", 0.1507, 0.0036, 0.6777], ["O", 0.1005, 0.9995, 0.7412], ["O", 0.9459, 0.8401, 0.6095], ["O", 0.2982, 0.6529, 0.5285], ["O", 0.3021, 0.6296, 0.8002], ["O", 0.9308, 0.7042, 0.9396], ["Zr", 0.6992, 0.5196, 0.8362], ["Si", 0.8083, 0.3651, 0.6864], ["O", 0.7599, 0.657, 0.8694], ["O", 0.1866, 0.1626, 0.6644], ["O", 0.7815, 0.0798, 0.6013], ["O", 0.6509, 0.4097, 0.9577], ["Zr", 0.8581, 0.6913, 0.5884], ["O", 0.7806, 0.7224, 0.5363], ["O", 0.8412, 0.2356, 0.5156], ["Zr", 0.0014, 0.2807, 0.5257], ["Zr", 0.4866, 0.4123, 0.9228], ["Zr", 0.4052, 0.5315, 0.842], ["O", 0.5325, 0.6265, 0.5959], ["O", 0.9891, 0.8806, 0.6897], ["O", 0.6835, 0.0415, 0.7732]]}, "definitions": "The barrier for holes is the channel's valence edge less the insulator's, and that for electrons is the insulator's conduction edge less the channel's. By our own rule, the glass's valence edge passes over one filled level for every 20 anions, which in oxides usually puts it 0.2 to 0.7 eV under the highest, and with nitrogen can put it further. Its conduction edge passes over up to as many empty levels that are spread over fewer than ten atoms.", "run_times": ["r²SCAN and HSE06 on the channel's crystal in our DFT code (8 atoms): 28 s on 16 vCPUs (AMD EPYC).", "melt, quench and vibrations of the glass with PET-MAD, 6 runs (105 atoms): 1,976 to 2,163 s each on 4 vCPUs (AMD EPYC).", "r²SCAN relaxation of the glass in our DFT code, 6 runs (105 atoms): 172 to 545 s each on 16 vCPUs (AMD EPYC, Intel Xeon).", "levels of the glass in our DFT code, once with HSE06 and twice with dielectric-dependent PBE0, 6 runs (105 atoms): 219 to 463 s each on 16 vCPUs (AMD EPYC, Intel Xeon).", "melt and quench of the insulator on the channel with PET-MAD, 10 runs (235 atoms): 772 to 1,192 s each on 16 vCPUs (AMD EPYC, Intel Xeon).", "r²SCAN relaxation of the stack in our DFT code, 10 runs (235 atoms): 245 to 734 s each on 16 vCPUs (AMD EPYC, Intel Xeon)."]}